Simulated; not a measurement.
{"material": "amorphous B₀.₇Ge₀.₃O₁.₆₅ on GaN", "family": "amorphous insulators on GaN and silicon carbide", "design": {"channel": "GaN", "host": "B", "guest": "Ge", "share": 0.3, "nitrogen": 0}, "what": "one cell of amorphous B₀.₇Ge₀.₃O₁.₆₅", "formula": "B32Ge14O76", "method": "Quenched from the melt with the learned potential PET-MAD, which also gave the vibrations, and relaxed with its cell in r²SCAN (our DFT code). The gap with vibrations is from one snapshot, so its difference from the gap at rest is noisy. A gap is at Γ. It passes over one filled level for every 20 anions, and up to as many empty ones that are spread over fewer than ten atoms. The optical permittivity is from r²SCAN in VASP.", "check_against_measurements": {"summary": "Barriers for holes were compared with 18 photoemission values from three groups, mostly of simple oxides on GaN. A change of insulator within one group's values was 0.63 eV off, against 1.03 eV for predicting no change, but among the metal oxides alone it was hardly better than predicting no change. Barriers for electrons failed the same check (1.6 eV off, no better than no change), and oxynitrides, the interface's own dipole and the other properties are unchecked.", "properties": {"barrier for holes": {"bar": "missed, with an error in a change of 0.63 eV, where 0.5 was allowed and predicting no change gives 1.03", "least_change_taken_as_resolved": "0.65 eV"}}, "failed": {"barrier for electrons": "an error in a change of 1.63 eV, against a bar of 0.50 and 1.60 for predicting no change"}}, "known_limit": "Against 12 measured cases on GaN and SiC, ten of this method's conduction edges were within about 0.8 eV, as often high as low. MgO's was about 3 eV too low, and that of an oxide of Al and Ti 1.5 eV too high. So a change in the barrier for electrons between insulators was no better than predicting none.", "caveats": ["By our own rule, a cell is partly crystallised if its cations' strongest Bragg peak is over half a perfect crystal's. Glassy ones have 0.15 to 0.4 of it, and some lie between.", "The hybrid's gaps of these glasses can miss those of real films by about 2 eV either way. Silica's is 9.9 eV against a measured 8.9 (Afanas'ev and Stesmans, 2000), and MgO's barriers on GaN are 2.3 eV for holes and 0.1 for electrons, against a measured 1.2 and 2.8 (Supardan and colleagues, 2019)."], "quench_ps": 13.8, "partly_crystallised": false, "density_g_cm3": 2.297, "optical_permittivity_zz": 2.183, "gap_ev": {"r2scan": 4.532, "hse06": 5.8, "dielectric_dependent_pbe0": 8.868, "dielectric_dependent_pbe0_with_vibrations": 8.744}, "cations": {"B": {"anions_around": 3.0, "median_bond_angstrom": 1.369}, "Ge": {"anions_around": 4.143, "median_bond_angstrom": 1.746}}, "largest_force_left_ev_angstrom": 0.033, "structure_from_learned_potential": {"lattice_angstrom": [[12.216, 0.0, 0.0], [0.0, 12.216, 0.0], [0.0, 0.0, 12.216]], "sites_fractional": [["O", 0.7026, 0.9431, 0.3128], ["O", 0.7007, 0.8313, 0.4688], ["O", 0.1579, 0.1733, 0.263], ["Ge", 0.9954, 0.0688, 0.8803], ["Ge", 0.1622, 0.7596, 0.6222], ["B", 0.0665, 0.1986, 0.2035], ["B", 0.65, 0.4884, 0.9639], ["O", 0.3881, 0.4957, 0.284], ["O", 0.3226, 0.0636, 0.4962], ["O", 0.9112, 0.6094, 0.0219], ["B", 0.2614, 0.1423, 0.5484], ["B", 0.3212, 0.5772, 0.9991], ["Ge", 0.601, 0.1145, 0.9998], ["Ge", 0.9084, 0.5465, 0.5377], ["O", 0.5842, 0.2818, 0.2164], ["O", 0.172, 0.288, 0.7907], ["B", 0.0172, 0.2479, 0.015], ["O", 0.2631, 0.6624, 0.962], ["B", 0.623, 0.6611, 0.0506], ["O", 0.9802, 0.2473, 0.2516], ["O", 0.292, 0.5549, 0.7597], ["B", 0.6619, 0.3061, 0.8739], ["B", 0.3476, 0.7174, 0.4863], ["O", 0.7648, 0.2953, 0.5895], ["B", 0.5143, 0.7621, 0.1856], ["B", 0.9485, 0.9469, 0.1787], ["B", 0.0583, 0.1961, 0.5249], ["Ge", 0.7427, 0.054, 0.2312], ["O", 0.3049, 0.7694, 0.5683], ["O", 0.8724, 0.3349, 0.3753], ["O", 0.886, 0.6182, 0.6586], ["O", 0.3881, 0.1648, 0.2492], ["B", 0.9092, 0.7278, 0.6538], ["O", 0.4797, 0.1836, 0.0355], ["O", 0.0117, 0.3943, 0.745], ["O", 0.0328, 0.2501, 0.6195], ["O", 0.7217, 0.0238, 0.491], ["B", 0.9484, 0.2565, 0.3584], ["O", 0.6714, 0.1544, 0.6865], ["O", 0.6496, 0.3349, 0.3884], ["O", 0.8804, 0.0335, 0.1998], ["O", 0.5558, 0.7449, 0.0854], ["B", 0.094, 0.3655, 0.8149], ["B", 0.1932, 0.7501, 0.9703], ["B", 0.973, 0.7608, 0.2287], ["B", 0.2278, 0.5364, 0.6692], ["O", 0.8475, 0.7958, 0.5885], ["Ge", 0.049, 0.8606, 0.8049], ["O", 0.9118, 0.8458, 0.8728], ["O", 0.0776, 0.5295, 0.0677], ["O", 0.7601, 0.5097, 0.961], ["O", 0.5297, 0.6798, 0.265], ["O", 0.0098, 0.666, 0.1831], ["O", 0.0094, 0.0028, 0.7556], ["B", 0.6142, 0.8524, 0.7143], ["O", 0.9974, 0.3553, 0.04], ["B", 0.3461, 0.4794, 0.8234], ["B", 0.0593, 0.4406, 0.0017], ["Ge", 0.2675, 0.0923, 0.2224], ["O", 0.2242, 0.434, 0.6196], ["O", 0.1093, 0.7619, 0.9004], ["O", 0.58, 0.567, 0.0068], ["O", 0.5977, 0.8356, 0.8229], ["O", 0.2595, 0.0487, 0.0872], ["O", 0.268, 0.9665, 0.2937], ["B", 0.0255, 0.7291, 0.4278], ["O", 0.3658, 0.5004, 0.9308], ["O", 0.1553, 0.1423, 0.5182], ["O", 0.6116, 0.3902, 0.9303], ["O", 0.5811, 0.9496, 0.6689], ["O", 0.1615, 0.6145, 0.6283], ["O", 0.3399, 0.5634, 0.1113], ["Ge", 0.424, 0.621, 0.3372], ["O", 0.0044, 0.7646, 0.6973], ["O", 0.7355, 0.8953, 0.9422], ["O", 0.6973, 0.3263, 0.7692], ["B", 0.0049, 0.356, 0.6399], ["B", 0.8024, 0.5993, 0.0145], ["O", 0.2141, 0.8228, 0.056], ["O", 0.5696, 0.0007, 0.92], ["B", 0.7376, 0.7994, 0.5698], ["O", 0.3842, 0.3721, 0.1332], ["O", 0.4082, 0.6207, 0.4804], ["O", 0.9778, 0.6283, 0.4443], ["O", 0.1046, 0.9852, 0.9332], ["O", 0.6675, 0.7747, 0.6536], ["B", 0.9979, 0.6044, 0.0913], ["B", 0.8431, 0.9191, 0.9177], ["O", 0.1763, 0.8601, 0.7211], ["Ge", 0.2746, 0.3235, 0.6978], ["B", 0.6522, 0.2617, 0.303], ["B", 0.7087, 0.9333, 0.4238], ["B", 0.6351, 0.9122, 0.8978], ["O", 0.9992, 0.7848, 0.3339], ["O", 0.3132, 0.2127, 0.6191], ["O", 0.7256, 0.1764, 0.3048], ["Ge", 0.3819, 0.8906, 0.324], ["B", 0.7104, 0.2593, 0.6803], ["O", 0.874, 0.0256, 0.9442], ["O", 0.733, 0.6748, 0.0608], ["B", 0.4305, 0.0435, 0.485], ["O", 0.5081, 0.11, 0.529], ["O", 0.4577, 0.8559, 0.2081], ["O", 0.0973, 0.7812, 0.4946], ["O", 0.0579, 0.9709, 0.1653], ["O", 0.6606, 0.0602, 0.1169], ["B", 0.3725, 0.4757, 0.1713], ["Ge", 0.767, 0.3647, 0.4653], ["O", 0.6779, 0.2059, 0.9208], ["O", 0.9157, 0.8397, 0.1714], ["O", 0.463, 0.9523, 0.4239], ["Ge", 0.1559, 0.9528, 0.0621], ["O", 0.9905, 0.1899, 0.4373], ["O", 0.7798, 0.5056, 0.4864], ["Ge", 0.6263, 0.0594, 0.5917], ["Ge", 0.4584, 0.252, 0.1584], ["O", 0.9756, 0.4219, 0.5553], ["O", 0.3782, 0.3792, 0.7807], ["O", 0.1116, 0.4315, 0.9045], ["O", 0.9994, 0.2095, 0.9104], ["O", 0.3398, 0.7535, 0.3702], ["O", 0.0625, 0.1811, 0.0916]]}, "structure_after_r2scan": {"lattice_angstrom": [[12.778, 0.573, -0.014], [0.573, 11.684, -0.06], [-0.014, -0.06, 12.514]], "sites_fractional": [["O", 0.7125, 0.9728, 0.3043], ["O", 0.73, 0.8626, 0.4574], ["O", 0.158, 0.1973, 0.2695], ["Ge", 0.0201, 0.0669, 0.9045], ["Ge", 0.1576, 0.7302, 0.6055], ["B", 0.0588, 0.2145, 0.2262], ["B", 0.6442, 0.498, 0.9789], ["O", 0.3662, 0.5192, 0.2532], ["O", 0.3387, 0.9767, 0.5687], ["O", 0.8866, 0.6208, 0.0367], ["B", 0.2649, 0.0646, 0.5986], ["B", 0.3051, 0.5849, 0.9693], ["Ge", 0.5998, 0.1176, 0.9939], ["Ge", 0.9291, 0.5244, 0.5004], ["O", 0.5506, 0.3133, 0.235], ["O", 0.1554, 0.2894, 0.8077], ["B", 0.0144, 0.2627, 0.0309], ["O", 0.2377, 0.666, 0.9231], ["B", 0.6078, 0.6855, 0.0531], ["O", 0.9752, 0.2472, 0.2919], ["O", 0.2793, 0.5279, 0.7397], ["B", 0.654, 0.3138, 0.8743], ["B", 0.3449, 0.6996, 0.4805], ["O", 0.7414, 0.3552, 0.5981], ["B", 0.5055, 0.7801, 0.1956], ["B", 0.948, 0.9619, 0.1738], ["B", 0.0886, 0.1431, 0.5344], ["Ge", 0.7458, 0.0755, 0.2139], ["O", 0.2942, 0.7355, 0.5654], ["O", 0.8621, 0.2345, 0.4435], ["O", 0.8935, 0.5971, 0.6184], ["O", 0.3801, 0.1841, 0.2405], ["B", 0.9171, 0.7081, 0.6334], ["O", 0.4837, 0.1937, 0.0376], ["O", 0.0134, 0.3918, 0.7095], ["O", 0.0714, 0.2265, 0.6114], ["O", 0.68, 0.0657, 0.472], ["B", 0.957, 0.2114, 0.3939], ["O", 0.6296, 0.2114, 0.6504], ["O", 0.6517, 0.3528, 0.3855], ["O", 0.8798, 0.0579, 0.1891], ["O", 0.5409, 0.7734, 0.0948], ["B", 0.0733, 0.3735, 0.7992], ["B", 0.1732, 0.7586, 0.9597], ["B", 0.9647, 0.7681, 0.2305], ["B", 0.2234, 0.4984, 0.6512], ["O", 0.8643, 0.7938, 0.5739], ["Ge", 0.0342, 0.8506, 0.7813], ["O", 0.8948, 0.8611, 0.8248], ["O", 0.0648, 0.5624, 0.0369], ["O", 0.7497, 0.5114, 0.9851], ["O", 0.5224, 0.6809, 0.2589], ["O", 0.9937, 0.6632, 0.1868], ["O", 0.0327, 0.0087, 0.7765], ["B", 0.6804, 0.87, 0.7116], ["O", 0.0101, 0.3792, 0.0441], ["B", 0.3327, 0.456, 0.8121], ["B", 0.0445, 0.4638, 0.9828], ["Ge", 0.2702, 0.1071, 0.242], ["O", 0.2244, 0.3858, 0.6164], ["O", 0.0855, 0.8009, 0.9071], ["O", 0.5722, 0.5853, 0.0164], ["O", 0.6487, 0.8439, 0.8104], ["O", 0.2668, 0.0111, 0.137], ["O", 0.2945, 0.0163, 0.3534], ["B", 0.0251, 0.7227, 0.4162], ["O", 0.3564, 0.4978, 0.9103], ["O", 0.1705, 0.0616, 0.55], ["O", 0.611, 0.3985, 0.9428], ["O", 0.7068, 0.9817, 0.6921], ["O", 0.1601, 0.5786, 0.5994], ["O", 0.322, 0.585, 0.0791], ["Ge", 0.4197, 0.6251, 0.3221], ["O", 0.0014, 0.7299, 0.6935], ["O", 0.7528, 0.9448, 0.9328], ["O", 0.6857, 0.3458, 0.7755], ["B", 0.0294, 0.3381, 0.6128], ["B", 0.7841, 0.6117, 0.0245], ["O", 0.199, 0.8098, 0.0554], ["O", 0.5721, 0.9979, 0.9176], ["B", 0.7603, 0.8157, 0.5525], ["O", 0.3712, 0.386, 0.1108], ["O", 0.4107, 0.6009, 0.46], ["O", 0.9932, 0.6137, 0.4189], ["O", 0.1415, 0.0329, 0.9654], ["O", 0.6881, 0.7922, 0.6295], ["B", 0.9806, 0.6183, 0.0878], ["B", 0.8576, 0.9313, 0.9047], ["O", 0.157, 0.8339, 0.7045], ["Ge", 0.2586, 0.2818, 0.7155], ["B", 0.6411, 0.2897, 0.2931], ["B", 0.7077, 0.9674, 0.4126], ["B", 0.6589, 0.9279, 0.8874], ["O", 0.9906, 0.7925, 0.3331], ["O", 0.2981, 0.1475, 0.6656], ["O", 0.7242, 0.2154, 0.2627], ["Ge", 0.39, 0.9035, 0.3568], ["B", 0.6875, 0.3014, 0.6736], ["O", 0.918, 0.0003, 0.9655], ["O", 0.7119, 0.7019, 0.0515], ["B", 0.443, 0.9787, 0.5498], ["O", 0.5058, 0.0359, 0.6133], ["O", 0.4547, 0.879, 0.235], ["O", 0.091, 0.7691, 0.4863], ["O", 0.0542, 0.9742, 0.1723], ["O", 0.6614, 0.0636, 0.1085], ["B", 0.3551, 0.4965, 0.1435], ["Ge", 0.7681, 0.3513, 0.4607], ["O", 0.6655, 0.2017, 0.9053], ["O", 0.9145, 0.8541, 0.1704], ["O", 0.4815, 0.9199, 0.4583], ["Ge", 0.1577, 0.9538, 0.081], ["O", 0.0318, 0.1382, 0.4435], ["O", 0.8183, 0.4822, 0.4331], ["Ge", 0.6345, 0.0727, 0.6041], ["Ge", 0.4502, 0.2662, 0.156], ["O", 0.0034, 0.3927, 0.5196], ["O", 0.3584, 0.3412, 0.7891], ["O", 0.0593, 0.4556, 0.8769], ["O", 0.9919, 0.2151, 0.9336], ["O", 0.339, 0.762, 0.3759], ["O", 0.0441, 0.1996, 0.1185]]}, "run_times": ["r²SCAN and HSE06 on the channel's crystal in our DFT code (4 atoms): 11 s on 16 vCPUs (Intel Xeon).", "melt, quench and vibrations of the glass with PET-MAD, 6 runs (122 atoms): 2,634 to 3,146 s each on 4 vCPUs (AMD EPYC).", "r²SCAN relaxation of the glass in our DFT code, 6 runs (122 atoms): 515 to 934 s each on 16 vCPUs (AMD EPYC, Intel Xeon).", "levels of the glass in our DFT code, once with HSE06 and twice with dielectric-dependent PBE0, 6 runs (122 atoms): 294 to 739 s each on 16 vCPUs (AMD EPYC, Intel Xeon).", "melt and quench of the insulator on the channel with PET-MAD, 10 runs (307 atoms): 1,270 to 3,228 s each on 16 vCPUs (AMD EPYC).", "r²SCAN relaxation of the stack in our DFT code, 10 runs (397 atoms): 506 to 1,417 s each on 16 vCPUs (Intel Xeon)."]}